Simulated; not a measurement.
{"formula": "Na2SbAsTe4", "space_group": "P2/m", "property": "effective masses", "method": {"name": "r²SCAN+rVV10 without spin–orbit coupling or phonons, as the bare bands' conductivity masses, averaged over each edge's carriers at 300 K", "program": "The DFT code and BoltzTraP2 26.3.1", "known_error": "In our tests against HSE06 with spin–orbit coupling, r²SCAN's mean masses were 8% off for the electrons of 12 semiconductors and 13% off for the holes of nine, which were mostly too light."}, "notes": ["A carrier's mass is the harmonic mean over directions.", "The distance to the next band is the least at one k-point, among the states within 0.1 eV of the edge.", "Spin–orbit coupling on its heavy atoms can change the masses markedly.", "Coordinates of k are in the reciprocal axes of the conventional cell.", "The remaining notes are on the crystal's structure and ground state.", "Without spin–orbit coupling, a narrow gap in r²SCAN+rVV10 of a compound of Sb, Te, Hg or Tl can be too wide as well as too narrow."], "values": {"electron_mass_mₑ": 0.16, "electron_masses_by_direction_mₑ": {"along b": 0.11, "along a": 0.14, "normal to the ab plane": 0.63}, "electron_density_of_states_mass_mₑ": 0.2, "effective_density_of_conduction_states_at_300_K_per_cm3": 2.2e+18, "conduction_bottom_at": "zone-boundary point k = (0, 0, 0.5)", "distance_to_the_next_conduction_band_eV": 0.6, "hole_mass_mₑ": 0.63, "hole_masses_by_direction_mₑ": {"along b": 0.29, "at 6° from the normal to the bc plane": 1.1, "at 6° from c": 2.8}, "hole_density_of_states_mass_mₑ": 1.6, "effective_density_of_valence_states_at_300_K_per_cm3": 5.1e+19, "valence_top_at": "near k = (0.5, 0.14, −0.02)", "distance_to_the_next_valence_band_eV": 0.49}, "structure": {"cell": {"a": 7.426, "b": 4.275, "c": 7.879, "beta": 108.19}, "sites": [["Na", "1a", 0, 0, 0], ["Na", "1e", 0.5, 0.5, 0], ["Sb", "1f", 0, 0.5, 0.5], ["As", "1g", 0.5, 0, 0.5], ["Te", "2m", 0.256, 0, 0.7291], ["Te", "2n", 0.2724, 0.5, 0.2791]], "relaxed_in": "r²SCAN+rVV10", "starting_structure": "a calculated one from the Alexandria database"}, "ground_state": {"method": "r²SCAN+rVV10", "program": "dft", "energy_above_hull_meV_per_atom": 30, "magnetic_order": "none"}, "run_times": {"this_property": ["r²SCAN+rVV10 single point with band energies, 5 runs (8 atoms, 100 k-points): from 6 s (bands at 72 k-points) to 23 s (bands at 320 k-points) on 16 vCPUs, summing to 63 s.", "r²SCAN+rVV10 single point with band energies (8 atoms, 100 k-points, bands at 1 k-point): 18 s on 4 vCPUs (Intel Xeon).", "BoltzTraP2, band interpolation and Boltzmann transport (8 atoms, 2 bands, 577 irreducible k-points): 5 s on 4 vCPUs (AMD EPYC).", "Together these used 18 vCPU-minutes."]}}